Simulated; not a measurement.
{"formula": "Yb2MgReO6", "space_group": "P2_1/c", "property": "plasma frequency and Fermi velocity", "method": {"name": "r²SCAN", "program": "The DFT code and BoltzTraP2 26.3.1", "known_error": "In our tests on 28 metals, its plasma frequencies missed the measured ones by 13% in the median and were mostly too high, most of all in the magnets Fe and FeSn, at 1.7 and 2.6 times the measured."}, "notes": ["BoltzTraP2 interpolated the bands from 660 irreducible k-points. The sums over the Fermi surface are at 300 K, without spin–orbit coupling. The plasma frequency is Drude's, unscreened. All electrons are taken to have one mean free path λ, which isn't calculated. Correlations that make electrons heavier are left out.", "These are the figures of the magnetic order that is given, and can change much with that order.", "The remaining notes are on the crystal's structure and ground state.", "r²SCAN binds trivalent Yb too weakly, by about 0.6 eV for each Yb atom beyond its usual error, and divalent YbCl₂ by 0.4, in our tests against measurement. It also puts Yb's filled 4f levels too high, which narrows the gap of a compound of divalent Yb or closes it.", "The magnetic orders were compared without spin–orbit coupling, which is strong on Re, and can change which is lowest.", "r²SCAN can give a metal moments that are too large, or that the real one lacks, and can choose the wrong order."], "caution": "The crystal's structure or ground state is in some doubt; see the notes after the results.", "structure": {"cell": {"a": 5.305, "b": 5.614, "c": 9.321, "beta": 124.76}, "sites": [["Yb", "4e", 0.2303, 0.0679, 0.7519], ["Mg", "2a", 0, 0, 0], ["Re", "2d", 0.5, 0, 0.5], ["O", "4e", 0.14, 0.193, 0.4413], ["O", "4e", 0.2545, 0.702, 0.4402], ["O", "4e", 0.3696, 0.0412, 0.2551]], "relaxed_in": "r²SCAN", "starting_structure": "a guess, made by putting other elements into another crystal's structure, and relaxing or resizing it with learned potentials"}, "values": {"plasma_frequency_eV": 0.64, "rms_fermi_velocity_1e5_m_per_s": 0.56, "resistivity_times_mean_free_path_1e-16_ohm_m2": 75.6, "lowest_plasma_frequency_eV": 0.37, "highest_plasma_frequency_eV": 0.84, "resistivity_times_mean_free_path_along_best_axis_1e-16_ohm_m2": 45.3, "resistivity_times_mean_free_path_along_worst_axis_1e-16_ohm_m2": 218, "spin_polarisation_of_current_percent": 100}, "ground_state": {"method": "r²SCAN", "program": "dft", "energy_above_hull_meV_per_atom": 29, "magnetic_order": "ferrimagnetic"}, "notes_on_the_results": {"notes": ["The plasma frequency is 0.84 eV along b, 0.63 at 24° from the normal to the ab plane and 0.37 at 12° from [10−1], with a root mean square of 0.64.", "The resistivity times λ is 45.3 × 10⁻¹⁶ Ω m² along b, 76.9 at 27° from the normal to the ab plane and 218 at 9° from [10−1], with a harmonic mean of 75.6.", "The mean plasma frequency is 0.64 eV for the majority spin and 0.00 eV for the minority spin, which add in squares. In these sums the two spins have 0.58 and 0.00 states per eV and atom. With one relaxation time, the current's spin polarisation is 100%, in favour of the majority spin.", "The remaining notes are on the crystal's structure and ground state.", "With an open 4f shell on Yb, the crystal may really have a gap: in our tests r²SCAN left none in NaYbS₂, to which HSE06 gave 2.2 eV."]}, "run_times": {"this_property": ["r²SCAN single point with band energies, 6 runs (20 atoms, 420 k-points, spin-polarised): from 33 s (bands at 100 k-points) to 81 s (bands at 248 k-points) on 16 vCPUs, summing to 5.8 min.", "BoltzTraP2, band interpolation and Boltzmann transport, 3 runs (20 atoms, 10 bands): from 4 s (100 irreducible k-points) to 4 s (660 irreducible k-points) on 4 vCPUs (Intel Xeon), summing to 12 s.", "Together these used 94 vCPU-minutes."]}}